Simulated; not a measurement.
{"formula": "Tl2Mn2InSe6", "space_group": "C2/m", "property": "band gap", "method": {"name": "HSE06, without phonons or spin–orbit coupling", "program": "dft", "known_error": "In our tests HSE06 left no gap in two magnets that are measured to have one of about 1 eV or more."}, "notes": ["The calculation keeps the crystal's symmetry, so it could miss a gap that needs orbitals or charges to order, or atoms to pair.", "The remaining notes are on the crystal's structure and ground state.", "Without a U, r²SCAN+rVV10 can turn an insulating sulfide or selenide with moments into a metal, as r²SCAN did GaV₄S₈ in our tests, though most such metals had no gap in HSE06 either.", "r²SCAN+rVV10 can give a metal moments that are too large, or that the real one lacks, and can choose the wrong order."], "values": {"band_gap_eV": 0.0}, "structure": {"cell": {"a": 6.561, "b": 11.378, "c": 7.723, "beta": 104.86}, "sites": [["Tl", "4g", 0, 0.1544, 0], ["Mn", "4h", 0, 0.331, 0.5], ["In", "2c", 0, 0, 0.5], ["Se", "4i", 0.3035, 0, 0.3112], ["Se", "8j", 0.2356, 0.1773, 0.6956]], "relaxed_in": "r²SCAN+rVV10", "starting_structure": "a calculated one from the Alexandria database"}, "ground_state": {"method": "r²SCAN+rVV10", "program": "dft", "energy_above_hull_meV_per_atom": 45, "band_gap_eV": 0.0, "band_gap_with_spin_orbit_eV": 0.0, "magnetic_order": "ferromagnetic"}, "notes_on_the_results": {"notes": ["It isn't counted as a half-metal in HSE06: the minority spin has a gap of 1.09 eV, but the Fermi level lies at or beyond its lower edge."]}, "run_times": {"this_property": ["HSE06 single point with band energies (11 atoms, 4×4×4 k-mesh, bands at 10 k-points, spin-polarised): 3.2 min on 16 vCPUs (Intel Xeon).", "HSE06 single point with band energies (11 atoms, 4×4×4 k-mesh, bands at 10 k-points, spin-polarised): 3.3 min on 32 vCPUs (Intel Xeon).", "PBEsol+U single point, 2 runs (11 atoms, 12 k-points, spin-polarised): 11 to 14 s each on 4 vCPUs (Intel Xeon).", "PBEsol+U search for the lowest filling of the orbitals (11 atoms, 12 k-points, spin-polarised, light settings): 13 s on 4 vCPUs (Intel Xeon).", "Together these used 2.7 vCPU-hours."]}}